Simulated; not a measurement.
{"formula": "Na2SrCdAs2", "space_group": "Pmc2_1", "property": "refractive index and optical absorption", "method": {"name": "r²SCAN+rVV10 by independent particles, moved to HSE06's gap, without excitons, local fields, phonons or spin–orbit coupling", "program": "dft", "known_error": "In our tests on 54 crystals with direct gaps over 1.2 eV, it missed the refractive index measured below the gap by 3% on average, while Abbe numbers were about a quarter too high, and absorption near the edge was often only half the measured."}, "caution": "Some of these results are doubtful; see the notes after them.", "structure": {"cell": {"a": 4.495, "b": 8.624, "c": 7.629}, "sites": [["Na", "2a", 0, 0.1665, 0], ["Na", "2b", 0.5, 0.0782, 0.3256], ["Sr", "2a", 0, 0.436, 0.3711], ["Cd", "2b", 0.5, 0.3067, 0.7135], ["As", "2a", 0, 0.1522, 0.6167], ["As", "2b", 0.5, 0.378, 0.0817]], "relaxed_in": "r²SCAN+rVV10", "starting_structure": "a calculated one, made by putting other elements into a structure from the Materials Project or the Crystallography Open Database and relaxing it with the learned potential PET-OMat"}, "values": {"refractive_index_at_long_wavelengths": 3.07, "electronic_permittivity": 9.45, "refractive_index_at_589_nm": 3.57, "refractive_index_at_589_nm_by_polarisation": {"along a": 3.72, "along b": 3.52, "along c": 3.49}, "birefringence_at_long_wavelengths": 0.081, "birefringence_at_589_nm": 0.225, "abbe_number": null, "onset_of_direct_absorption_at_1_per_μm_eV": 0.84, "onset_above_band_gap_eV": 0.13, "onset_of_direct_absorption_at_10_per_μm_eV": 2.16, "direct_absorption_at_589_nm_per_μm": 9.1, "efficiency_of_an_ideal_solar_cell_0.5_μm_thick_by_direct_absorption_percent": 21.3}, "ground_state": {"method": "r²SCAN+rVV10", "program": "dft", "energy_above_hull_meV_per_atom": 0, "magnetic_order": "none"}, "notes_on_the_results": {"notes": ["Every transition is moved up by 0.20 eV, which makes the least direct gap 0.72 eV, as in HSE06. That is also its band gap.", "The transition across r²SCAN+rVV10's least direct gap, at Γ, is allowed: its Kane energy 2|p|²/m is 1.73 eV, as a mean over polarisations (5.2 along a, 0.00 along b and 0.00 along c). Another strong transition lies only 0.06 eV higher, and isn't counted.", "Some polarisation reaches 1 per μm at 0.77 eV, and at 1.03 eV all of them do, a spread of 0.26 eV. By axis, it is first reached at 0.77 eV along a, 1.03 eV along b and 0.81 eV along c.", "Up to 8 eV, the mean ε₂, smoothed by 0.1 eV, has a peak of 13 at 3.8 eV.", "Light of 589 nm lies above the direct gap, so the index there is the real part of a complex one, which we haven't tested and which can change fast with the wavelength. The mean index rises by 0.4049 from 656 to 486 nm, for an Abbe number of 6.4, which doesn't count, since the crystal absorbs at or near those wavelengths.", "Sunlight (AM1.5G) offers 59.7 mA/cm² above the band gap of 0.72 eV, of which a film 500 nm thick on a mirror, with no reflection at its front, absorbs 52.9. With only the radiative loss of a perfect absorber with that gap, a film's efficiency would be 21.3%.", "Spin–orbit coupling, which is left out, narrows the band gap by 0.06 eV, and may move the onsets by as much.", "The onsets share the error of HSE06's gap. In our tests on 27 semiconductors to which it gave under 1 eV, HSE06 missed the measured gap by 0.2 eV on average.", "The remaining notes are on the crystal's structure and ground state.", "At its size, the gap in r²SCAN+rVV10 is typically 20 to 40% too narrow, by our tests, and can be under half the real one."]}, "run_times": {"this_property": ["HSE06 single point with band energies (12 atoms, 54 k-points, bands at 3 k-points): 52 s on 16 vCPUs (Intel Xeon).", "r²SCAN+rVV10 single point with independent-particle optics (12 atoms, 108 k-points, 143 bands, k·p interpolation between the k-points): 1.8 min on 4 vCPUs (Intel Xeon).", "r²SCAN+rVV10 single point with independent-particle optics (12 atoms, 108 k-points, 1 k-point for the optics, 29 empty bands): 68 s on 4 vCPUs (Intel Xeon).", "Together these used 26 vCPU-minutes."]}}